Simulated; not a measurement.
{"formula": "SrLaAuSi3", "space_group": "Fmmm", "property": "relaxed structure and formation energy", "method": {"name": "r²SCAN", "program": "our DFT code", "known_error": "On alloys and other crystals with few anions or none in our tests, it missed measured formation enthalpies by 0.05 eV per atom and volumes by 1.5% on average. Its competing phases and elements may have used one too. Put on one zero, their energies agreed within 0.13 meV per atom in nine of ten, but about one magnetic run in fifty ended in another state."}, "notes": ["A learned potential took the relaxation's first steps, and DFT finished it. No distortion of lower symmetry was looked for, except any that an order of spins or orbitals brings, so the crystal may be unstable against one.", "The values with spin–orbit coupling rest on a further run, with no atom moved. All the others leave it out. In our tests on six compounds, our DFT code and VASP differed by 0.01 eV per atom on average in the coupling's effect on the formation energy.", "The hull is built from a list of measured and predicted phases of these elements, in the same method. Most of those were relaxed by a learned potential and then loosely by DFT, which in a few left the potential's cell as it was.", "In our tests the cohesive energies of 22 transition metals missed by 0.4 eV per atom on average, and a compound carries its elements' errors in proportion.", "The states at the Fermi level are averaged over about 0.1 eV.", "A label such as Si1 counts that element's sites, in the structure's order.", "Our list of phases has no other structure of this formula, so none was compared."], "values": {"formation_energy_eV_per_atom": -0.799, "energy_above_hull_meV_per_atom": 0, "cohesive_energy_eV_per_atom": 4.66, "band_gap_eV": 0.0, "states_at_fermi_level_per_eV_per_atom": 0.42, "unenhanced_sommerfeld_coefficient_mJ_per_K2_per_mol_of_atoms": 0.99, "density_g_per_cm3": 6.14, "volume_Å3_per_atom": 22.87, "magnetic_order": "none", "formation_energy_with_spin_orbit_eV_per_atom": -0.812, "band_gap_with_spin_orbit_eV": 0.0, "states_at_fermi_level_with_spin_orbit_per_eV_per_atom": 0.42, "dimensions_of_bonding": 3, "is_polar": false, "nearest_neighbours_Å": {"Si–Si": 2.34, "Au–Si": 2.46, "La–Si": 3.22, "Sr–Au": 3.31}, "neighbours": {"Sr": "4 Au at 3.31 Å and 8 Si at 3.34 Å", "La": "10 Si (2 at 3.22, 4 at 3.24 and 4 at 3.36 Å) and 2 Au at 3.37 Å", "Au": "3 Si (2 at 2.46 and 1 at 2.47 Å), 4 Sr at 3.31 Å and 2 La at 3.37 Å", "Si1": "2 Si at 2.37 Å, 1 Au at 2.47 Å, 2 La at 3.22 Å and 4 Sr at 3.34 Å", "Si2": "2 Si at 2.34 and 2.37 Å, 1 Au at 2.46 Å, 4 La (2 at 3.24 and 2 at 3.36 Å) and 2 Sr at 3.34 Å"}, "lowest_mixture_of_other_formulas": [{"formula": "La2AuSi3", "space_group": "Fmmm", "share_of_atoms": 0.5, "formation_energy_eV_per_atom": -0.906, "structure_is_from": "Alexandria"}, {"formula": "Sr2AuSi3", "space_group": "Fmmm", "share_of_atoms": 0.5, "formation_energy_eV_per_atom": -0.692, "structure_is_from": "OQMD"}], "energy_above_that_mixture_meV_per_atom": 0}, "structure": {"cell": {"a": 8.333, "b": 9.093, "c": 14.487}, "sites": [["Sr", "8f", 0.25, 0.25, 0.25], ["La", "8h", 0, 0.2428, 0], ["Au", "8i", 0, 0, 0.3325], ["Si", "8i", 0, 0, 0.1622], ["Si", "16n", 0.2466, 0, 0.0809]], "relaxed_in": "r²SCAN", "before_relaxation": {"source": "a calculated one from the Open Quantum Materials Database", "space_group": "Fmmm", "cell": {"a": 8.371, "b": 9.027, "c": 14.556}, "sites": [["Sr", "8f", 0.25, 0.25, 0.25], ["La", "8h", 0, 0.2425, 0], ["Au", "8i", 0, 0, 0.3336], ["Si", "8i", 0, 0, 0.1625], ["Si", "16n", 0.2449, 0, 0.0806]]}}, "notes_on_the_results": {"notes": ["The formation energy is relative to fcc Sr (ferromagnetic in r²SCAN, unlike the real metal; the moments lower it by about 8 meV per atom), double hcp La, fcc Au and diamond Si.", "The relaxed crystal is itself among the listed phases, one from OQMD.", "No lower state came from starting with parallel or opposed spins."]}, "run_times": {"relaxation_and_ground_state": ["The learned potential PET-MAD, first guess at the structure, which DFT may not use (12 atoms): 10 s on 4 vCPUs (Intel Xeon).", "Our DFT code, r²SCAN single point, 7 runs (12 atoms): from 12 s (144 k-points, light settings) to 34 s (128 k-points, spin-polarised, light settings) on 4 vCPUs (AMD EPYC), summing to 2.5 min.", "Our DFT code, r²SCAN single point, 5 runs: from 11 s (12 atoms, 360 k-points) to 19 s (24 atoms, 64 k-points, spin-polarised, light settings) on 16 vCPUs (AMD EPYC), summing to 74 s.", "Our DFT code, r²SCAN relaxation (12 atoms, 147 k-points, 5 steps): 15 s on 16 vCPUs (AMD EPYC).", "Our DFT code, r²SCAN single point with band energies (12 atoms, 189 k-points, bands at 160 k-points): 15 s on 16 vCPUs (AMD EPYC).", "Our DFT code, r²SCAN single point with density of states (12 atoms, 75 k-points, 600-point k-mesh for the density of states): 8 s on 16 vCPUs (AMD EPYC).", "Our DFT code, r²SCAN+SOC single point with density of states (12 atoms, 75 k-points, 600-point k-mesh for the density of states): 32 s on 16 vCPUs (AMD EPYC).", "Together these used 49 vCPU-minutes."]}}